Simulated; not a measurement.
{"subject": "Diffusion of one Ge adatom on monolayer 1T-ZrS₂", "series": ["Adatoms on monolayer 1T-ZrS₂, in which the adatom changes", "Ge adatoms on free-standing monolayers, in which the monolayer changes"], "substrate": "The cell has Zr₁₆S₃₂ and one adatom, in 14.71 × 14.71 Å at 60°, and is 18.4 Å high. The sheet is free-standing, with no atom held, and its unstrained r²SCAN+rVV10 lattice constant is 3.678 Å. The clean slab was relaxed in each semilocal method, also from one random shake, which found nothing lower by over 0.02 eV.", "method": {"r²SCAN+rVV10": "Plane-wave PAW in the DFT code, with a cutoff of 450 eV (the middle of a smooth one), 2 × 2 k-points centred on Γ, Gaussian smearing of 0.01 eV extrapolated to zero, and a dipole correction. Spin is collinear, with a free moment. Each site and saddle is converged to 0.03 eV/Å on DFT's own forces, and each saddle's DFT curvature along its path is negative or nearly zero, unless a doubt says otherwise. Forces had an SCF tolerance of 1e-6 eV an atom, which is looser than the default. Each energy had the default, and the program's search for lower electronic states.", "rev-vdW-DF2": "Converged in the same way at its own lattice constant (-0.4%), with a cutoff of 420 eV. Its points began at r²SCAN+rVV10's, and it had no search of its own for other sites or paths.", "PBEsol": "Converged in the same way at its own lattice constant (-1.2%), with a cutoff of 420 eV. Its points began at r²SCAN+rVV10's, and it had no search of its own for other sites or paths.", "HSE06+D3(BJ)": "Single points on r²SCAN+rVV10's structures, at 420 eV, with the search for lower electronic states. D3 has its published weights, under which its coefficients can jump along a path, so the barriers are HSE06's without it. Only each route's highest saddle was repeated.", "search": "The learned potential PET-MAD-S v1.6.0 and then PET-OMat-S v1.0.0, corrected to this case's 16 r²SCAN+rVV10 points, proposed the structures. From 8 unlike places it found 2 sites and traced 2 paths between sites. Exchange with the surface's atoms isn't covered. Every energy here is DFT's, but which sites a saddle joins, and the stability of each point in other directions, rest on that corrected potential.", "left_out": "The energies have no zero-point or thermal part, and no spin–orbit coupling. The cell is neutral, and the surface has no defects but those named."}, "known_errors": ["Against 87 measured barriers on flat faces, mostly of metals, r²SCAN+rVV10's median error is 26% (0.08 eV), more often too high than too low, which misses our mark of 20%. Between cases that share an adatom or a substrate and differ by over 0.1 eV, it has the right order in 169 of 186 pairs, with a mean error of 47% of the mean difference. The measurements have errors too, and those of different laboratories sometimes differ severalfold. Only 9 of them aren't on metals (Ge(001), Si(001), TiO2(110), graphene), and there the median error is 31% (0.09 eV), or 26% in PBEsol.", "Against 26 measured adsorption energies of metal atoms, nearly all on metals, r²SCAN+rVV10's median error is 26% (0.53 eV; always guessing the measured median gives 15%), and it binds too strongly in 21. That misses our mark of 10%.", "A harder search from other starts, begun on another potential, was made for 10 random cases of this sort. It changed 1 of 8 barriers by over 0.03 eV (+0.03 eV), and 1 more had a value in only one of the searches. Rearranged structures are only met by chance, and it met one over 0.1 eV below the usual search's lowest in none of those cases. In one its lowest site was 0.4 eV (15%) higher.", "In 5 random cases on sheets, a wider cell changed barriers by a mean of 0.01 eV (2% of their mean size) and at most 0.02 eV, and adsorption energies by a mean of 0.03 eV (1% of their mean size) and at most 0.08 eV. In 1 case the larger cell gave no barrier."], "meanings": "An adsorption energy is from the clean slab and the free atom, and is negative where the atom binds. A barrier for hopping is the highest saddle on the lowest route that was found from the adatom's lowest site to a copy of it, less that site's energy. A structure counts as rearranged, and not as a site, if an atom of the slab has left its place, or if the adatom lies over 2 Å below where it would touch the slab from above (by covalent radii).", "doubts": ["Some of these results are doubtful; see the notes after them."], "energies_eV": {"barrier for hopping, in the easiest direction": {"r²SCAN+rVV10": 0.534, "rev-vdW-DF2": 0.503, "PBEsol": 0.561, "HSE06": 0.539}, "adsorption energy": {"r²SCAN+rVV10": -2.529, "rev-vdW-DF2": -2.86, "PBEsol": -3.298, "HSE06+D3(BJ)": -2.37}}, "agreement_between_methods": ["The barrier for hopping spans 0.058 eV among these 4 methods, or 11% of their mean size.", "The adsorption energy spans 0.928 eV among these 4 methods, or 34% of their mean size.", "They agree on the sign of each energy that more than one of them gives."], "rates_per_second": {"about": "At 25, 100, 250 and 400 °C, for crossing one copy of that saddle from the site that its barrier counts from, by transition-state theory with no tunnelling or recrossing. Every method takes r²SCAN+rVV10's prefactors, which treat the adatom alone, on a held slab, as a quantum harmonic oscillator. The prefactors haven't been checked against measurements, and an error of 0.1 eV in a barrier changes a rate 49-fold at 25 °C and 5.6-fold at 400 °C.", "hopping, in the easiest direction": {"prefactor": "3.4e12, 3.4e12, 3.4e12, 3.4e12 (from vibrations of 3.8, 3.8 and 5.6 THz at the site, and 4.6 and 5.3 THz across the saddle)", "r²SCAN+rVV10": "3.2e3, 2.1e5, 2.4e7, 3.4e8", "rev-vdW-DF2": "1.1e4, 5.4e5, 4.8e7, 5.8e8", "PBEsol": "1.1e3, 8.9e4, 1.3e7, 2.1e8", "HSE06": "2.6e3, 1.8e5, 2.2e7, 3.1e8", "fastest_over_slowest": "9.6, 6.1, 3.6, 2.7"}}, "routes_in_r²SCAN+rVV10": {"barrier for hopping, in the easiest direction": "Routes of this height span the whole plane. On the corrected potential one of them has 2 moves, of 2.1 and 2.1 Å, and advances by (1.8, -3.2) Å."}, "sites_and_saddles_in_r²SCAN+rVV10": {"lowest site": {"place": "the site above Zr", "nearest_neighbours_A": "3 S at 2.43, 1 Zr at 3.16", "height_over_the_clean_slab's_outermost_atom_A": 1.3, "most_displaced_atom_of_the_slab": "Zr, by 0.42 Å", "adatom's_Bader_charge_e": 0.94, "adatom's_Hirshfeld_moment_muB": 0.01, "cell's_moment_muB": 0.5, "atoms_around_the_adatom_A": "Ge 0.00 0.00 0.00; S 0.00 -2.00 -1.37; S -1.74 1.00 -1.37; S 1.74 1.00 -1.37; Zr 0.00 0.00 -3.16; S -3.64 -2.10 -1.28; S 3.64 -2.10 -1.28; S 0.00 4.21 -1.28"}, "saddle of the hop": {"energy_over_the_lowest_site_eV": 0.534, "place": "0.8 Å from the site above a chalcogen of the lower plane", "nearest_neighbours_A": "2 S at 2.33, 1 S at 3.21, 1 Zr at 3.37", "height_over_the_clean_slab's_outermost_atom_A": 1.43, "most_displaced_atom_of_the_slab": "Zr, by 0.23 Å", "adatom's_Bader_charge_e": 0.94, "adatom's_Hirshfeld_moment_muB": 0.0, "adatom's_rough_share_of_the_motion_along_the_path": 0.93, "atoms_around_the_adatom_A": "Ge 0.00 0.00 0.00; S 1.79 -0.21 -1.47; S -1.81 -0.20 -1.46; S -0.01 2.88 -1.43; Zr -0.01 -1.36 -3.09; S -0.01 -3.33 -1.45; Zr 1.84 1.98 -3.02; Zr -1.86 1.98 -3.01"}, "other site 1": {"energy_over_the_lowest_site_eV": 0.17, "place": "the site above a chalcogen of the lower plane", "nearest_neighbours_A": "3 S at 2.41, 1 Zr at 3.60, 2 Zr at 3.61", "height_over_the_clean_slab's_outermost_atom_A": 1.29, "most_displaced_atom_of_the_slab": "Zr, by 0.16 Å", "adatom's_Bader_charge_e": 1.01, "adatom's_Hirshfeld_moment_muB": 0.0, "cell's_moment_muB": 0.5, "atoms_around_the_adatom_A": "Ge 0.00 0.00 0.00; S 0.00 2.06 -1.26; S -1.78 -1.03 -1.26; S 1.78 -1.03 -1.26; Zr 1.89 1.09 -2.87; Zr -1.89 1.09 -2.87; Zr 0.00 -2.18 -2.87"}}, "clean_surface": {"band_edges_on_a_Γ_centred_3x3_mesh_from_the_vacuum_eV": {"r²SCAN+rVV10": [-6.8, -5.26], "HSE06+D3(BJ)": [-7.11, -5.08]}, "the_same_at_the_k_points_of_the_adatom's_runs,_which_can_miss_the_edges": {"r²SCAN+rVV10": [-6.8, -5.27], "HSE06+D3(BJ)": [-7.11, -5.08]}}, "free_atom": {"moment_muB": {"r²SCAN+rVV10": 2.0, "rev-vdW-DF2": 2.0, "PBEsol": 2.0, "HSE06+D3(BJ)": 2.0}}, "notes_on_the_results": {"doubts": ["In r²SCAN+rVV10 the lowest site, saddle of the hop and other site 1 have partly filled or nearly touching levels, so the energy and moment there may depend on the cell and the k-mesh, and no polaron was sought.", "For the lowest site, the program warned in HSE06+D3(BJ) of changed filling.", "For the lowest site and saddle of the hop, the program warned in HSE06+D3(BJ) of excitonic instability.", "For the lowest site and saddle of the hop, the program warned in HSE06+D3(BJ) that the state's uneven filling of the k-points may be an artefact of exact exchange.", "In HSE06+D3(BJ) the lowest site and saddle of the hop have partly filled or nearly touching levels, so the energy and moment there may depend on the cell and the k-mesh, and no polaron was sought."]}, "run_times": ["r²SCAN+rVV10 scan of a sheet's lattice constant in the DFT code (3 atoms): 15 s on 8 vCPUs (AMD EPYC).", "r²SCAN+rVV10 relaxation of a clean slab (48 atoms): 91 s on 16 vCPUs (AMD EPYC).", "search for sites and paths on the learned potential PET-MAD-S v1.6.0 (49 atoms): 90 s on 8 vCPUs (AMD EPYC).", "r²SCAN+rVV10 single points that steer the search in the DFT code, 3 runs (49 atoms): 15 to 35 s each on one H100.", "search for sites and paths on the learned potential PET-OMat-S v1.0.0, corrected to the DFT points so far, 3 runs (49 atoms): 61 to 83 s each on 8 vCPUs (AMD EPYC, Intel Xeon).", "r²SCAN+rVV10 points that settle a minimum, and its search for lower states, in the DFT code, 2 runs (49 atoms): 29 to 51 s each on one H100.", "r²SCAN+rVV10 points that settle a saddle, and its search for lower states, in the DFT code (49 atoms): 62 s on one H100.", "r²SCAN+rVV10 single point of a clean slab, with the search for lower states, in the DFT code (48 atoms): 91 s on 16 vCPUs (AMD EPYC).", "r²SCAN+rVV10 states of a free atom in the DFT code (1 atoms): 199 s on 8 vCPUs (Intel Xeon).", "r²SCAN+rVV10 single point of a clean slab, for its band edges, in the DFT code (48 atoms): 8 s on one H200.", "r²SCAN+rVV10 single points for the adatom's vibrations in the DFT code, 2 runs (49 atoms): 21 to 30 s each on one H100.", "rev-vdW-DF2 scan of a sheet's lattice constant in the DFT code (3 atoms): 20 s on 8 vCPUs (AMD EPYC).", "rev-vdW-DF2 relaxation of a clean slab, 2 runs (48 atoms): 13 to 60 s each on 16 vCPUs (AMD EPYC).", "rev-vdW-DF2 single point of a clean slab, with the search for lower states, in the DFT code (48 atoms): 45 s on 16 vCPUs (AMD EPYC).", "rev-vdW-DF2 states of a free atom in the DFT code (1 atoms): 137 s on 8 vCPUs (AMD EPYC 9755).", "rev-vdW-DF2 points that settle a minimum, and its search for lower states, in the DFT code, 2 runs (49 atoms): 36 to 38 s each on one H100.", "rev-vdW-DF2 points that settle a saddle, and its search for lower states, in the DFT code (49 atoms): 46 s on one H100.", "PBEsol scan of a sheet's lattice constant in the DFT code (3 atoms): 11 s on 8 vCPUs (AMD EPYC).", "PBEsol relaxation of a clean slab, 2 runs (48 atoms): 12 to 39 s each on 16 vCPUs (AMD EPYC).", "PBEsol single point of a clean slab, with the search for lower states, in the DFT code (48 atoms): 30 s on 16 vCPUs (AMD EPYC).", "PBEsol states of a free atom in the DFT code (1 atoms): 44 s on 8 vCPUs (Intel Xeon).", "PBEsol points that settle a minimum, and its search for lower states, in the DFT code, 2 runs (49 atoms): 29 to 31 s each on one H100.", "PBEsol points that settle a saddle, and its search for lower states, in the DFT code (49 atoms): 27 s on one H100.", "HSE06+D3(BJ) single point of a clean slab, with the search for lower states, in the DFT code (48 atoms): 27 s on one H200.", "HSE06+D3(BJ) states of a free atom in the DFT code (1 atoms): 88 s on 8 vCPUs (AMD EPYC).", "HSE06+D3(BJ) single point of a clean slab, for its band edges, in the DFT code (48 atoms): 14 s on one H200.", "HSE06+D3(BJ) single points, with the search for lower states, in the DFT code (49 atoms): 82 s on one H100."]}